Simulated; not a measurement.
{"formula": "BaV2O6", "space_group": "C222", "property": "a calculation that gave no result", "of": {"calculation": "a search for hops in a learned potential", "settings": {"ion": "Ba", "by": "interstitial"}}, "method": {"name": "a search for hops in a learned potential, for the crystal as relaxed in r²SCAN", "program": "UPET 0.3.1, and the DFT code"}, "notes": ["The remaining notes are on the crystal's structure and ground state.", "In our tests on thirteen oxides of pentavalent V, the gap in r²SCAN was from 13% narrower than the measured one to 30% wider, and more often wider."], "caution": "The crystal's structure or ground state is in some doubt; see the notes after the results.", "structure": {"cell": {"a": 8.479, "b": 12.667, "c": 7.929}, "sites": [["Ba", "2a", 0, 0, 0], ["Ba", "4h", 0, 0.1638, 0.5], ["V", "4k", 0.25, 0.25, 0.9346], ["V", "8l", 0.176, 0.4265, 0.2599], ["O", "4j", 0, 0.5, 0.2464], ["O", "8l", 0.094, 0.2257, 0.8178], ["O", "8l", 0.1671, 0.001, 0.7005], ["O", "8l", 0.1686, 0.3402, 0.4124], ["O", "8l", 0.2244, 0.3668, 0.0615]], "relaxed_in": "r²SCAN", "starting_structure": "a calculated one from the Materials Project"}, "ground_state": {"method": "r²SCAN", "program": "dft", "energy_above_hull_meV_per_atom": 0, "magnetic_order": "none"}, "notes_on_the_results": {"notes": ["No barrier is given for interstitial Ba, since the search in the learned potential failed to reach the saddle of a hop that may decide the barrier, and a second search, in PET-OMat, gave no sound path either. So DFT had no sound path to calculate. The search ran in the learned potential PET-MAD, in a supercell of 108 atoms that repeats every 11.6 Å, with the crystal's lattice held. The interstitial and its saddles were then relaxed again in a cell of 324 atoms (17.0 Å), whose energies are given. The potential has no notion of charge. The interstitial can rest in several forms. Form A is at (0.30, 0.15, 0.58), with 8 O at 2.60 to 2.89 Å and 4 V at 3.22 to 3.45 Å (3 atoms of O have moved up to 1.4 Å). Form B, which is 0.69 eV higher, is at (0.53, 0.33, 0.06), with 8 O at 2.65 to 3.05 Å and 3 V at 3.11 to 3.54 Å (3 atoms of O have moved up to 1.6 Å). Form C, which is 0.79 eV higher, is a pair of Ba atoms 3.30 Å apart that share one Ba1 site. Form D, which is 1.10 eV higher, is at (0.48, 0.00, 0.50), with 8 O at 2.62 to 2.96 Å and 4 V at 3.01 to 3.10 Å. Form E is 0.77 eV higher. Energies are counted from the interstitial's lowest form. The interstitial's lowest hops are one from form A to form A, in which 2 atoms move together, by 2.66 and 2.66 Å, with its saddle at 0.58 eV in the smaller cell; one from form B to form B, of 1.12 Å in the ac plane, at 0.81 eV (1.06 in the smaller cell); one from form B to form C, of 1.61 Å along b, at 1.04 eV in the smaller cell; one from form A to form D, of 2.75 Å, at 1.15 eV. A saddle that is given only for the smaller cell couldn't be followed into the larger. Of 17 candidate hops, 4 were followed to a saddle. As the potential relaxes them, without DFT, the hops that it followed to a saddle cross the crystal along a at 1.15 eV, which is at best an upper limit. That figure doesn't count as a value. As the potential relaxes it, a form of the interstitial has equivalent places 0.4 Å apart, which the search counts as one. No saddle was sought for the step between them, so if the path needs that step, the barrier may be higher. Halfway along, and roughly relaxed by the potential in the smaller cell, one hop whose saddle wasn't reached lies at 0.58 eV. The search broke down there, so that is no result. The search was then repeated with PET-OMat as the potential. As the potential relaxes them, without DFT, the hops that it followed to a saddle cross the crystal along a at 0.87 eV, which fails a check and may be far off. That figure doesn't count as a value. Halfway along, and roughly relaxed by the potential in the smaller cell, 2 hops whose saddles weren't reached lie at 1.08 eV and 1.17 eV. The search broke down there, so that is no result. One of their bands had its highest image at 2.27 eV when given up, which is no result either. Every barrier, place, length and energy here, but the perfect crystal's, comes from structures that the learned potential relaxed and DFT didn't. Fixed settings of the search for hops, unless a run says otherwise: BFGS relaxes the defect's forms to 0.015 eV/Å or for 150 steps, whichever comes first. Each hop is first relaxed halfway along, in up to 5 of the roomiest ways past the atoms in between. Only hops that may bear on a barrier, and a few more, get a band, by one of those ways. Another way gets one only if its middle lies below that band's top, so a lower way can be missed. A band starts with 5 to 9 images between its ends, and has springs of 1 eV/Å² and the improved tangent. FIRE moves it to 0.3 eV/Å or for 25 steps, and then, with its top image climbing and looser limits for the others, to 0.04 eV/Å or for 80 steps. A band that passes a resting place is split there. A top image that hasn't settled is then moved on its own, by BFGS. A hop is given up if its ends relax to other places, if over 0.12 eV/Å is left on its top image, or if an atom jumps over 2.2 Å between images. In a larger cell BFGS relaxes each form and saddle to 0.01 eV/Å or for 110 steps, with a saddle kept from moving along its band. Any band still running 120 minutes into the search is stopped, and so is any relaxation at 180 minutes. Within one search, any second potential only recalculates the energies, with no atom moved, and its figures aren't given here.", "The remaining notes are on the crystal's structure and ground state.", "Only estimates put some other structures of this formula higher, so one may still be lower. They rest partly on a stored DFT result in the DFT code's r²SCAN+rVV10, shifted by a fit to the scale of the DFT code's r²SCAN, and partly on a structure that a learned potential relaxed, and DFT didn't."]}, "run_times": {"this_calculation": ["The learned potential PET-MAD, relaxations and nudged elastic bands for an interstitial's hops, then single points of the smaller cell in PET-OMat (109 atoms, at least 4 paths, minima and saddles relaxed again with 325 atoms): 43 min on 16 vCPUs (Intel Xeon).", "The learned potential PET-OMat, relaxations and nudged elastic bands for an interstitial's hops, then single points of the smaller cell in PET-MAD (109 atoms, at least 9 paths, minima and saddles relaxed again with 325 atoms): 42 min on 16 vCPUs (Intel Xeon).", "Together these used 23 vCPU-hours."]}}